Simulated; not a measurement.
{"formula": "Ba5(AsO4)3Cl", "space_group": "P6_3/m", "property": "Bader charges", "method": {"name": "r²SCAN, with Bader's analysis of the density", "program": "our DFT code", "known_error": "In our tests on over 100 crystals, our DFT code's and VASP's mean charges of an element differed by 0.01 e in the median, and by about 0.3 e at most, in perchlorates, where our DFT code's match a calculation with all the electrons."}, "notes": ["A Bader charge is not an oxidation state: in a salt it's usually smaller, and in an alloy it also counts how the atoms share the space.", "Our own script averages the atoms' charges, and gives any maximum of the density on a bond between two like atoms of a non-metal or metalloid to those atoms.", "The remaining notes are on the crystal's structure and ground state.", "The gap in r²SCAN is typically 20 to 30% too narrow, by our tests."], "values": {"mean_charges_e": {"Ba": 1.66, "As": 2.77, "O": -1.31, "Cl": -0.82}, "mean_basin_volumes_Å3": {"Ba": 24.5, "As": 8.0, "O": 16.7, "Cl": 29.8}}, "structure": {"cell": {"a": 10.588, "c": 7.754}, "sites": [["Ba", "4f", "1/3", "2/3", 0.0017], ["Ba", "6h", 0.0113, 0.2567, 0.25], ["As", "6h", 0.407, 0.3716, 0.25], ["O", "6h", 0.148, 0.6666, 0.25], ["O", "6h", 0.53, 0.1222, 0.25], ["O", "12i", 0.0937, 0.3564, 0.5739], ["Cl", "2b", 0, 0, 0]], "relaxed_in": "r²SCAN", "starting_structure": "a measured one from the Crystallography Open Database"}, "ground_state": {"method": "r²SCAN", "program": "our DFT code", "energy_above_hull_meV_per_atom": 0, "magnetic_order": "none"}, "run_times": {"this_property": ["Our DFT code, r²SCAN single point with Bader charges (42 atoms, 80 k-points): 26 s on 16 vCPUs (AMD EPYC)."]}}